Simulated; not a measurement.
{"formula": "C8H6BCl2N", "space_group": "P-1", "property": "effective masses", "method": {"name": "r²SCAN+rVV10 without spin–orbit coupling or phonons, as the bare bands' conductivity masses, averaged over each edge's carriers at 300 K", "program": "The DFT code and BoltzTraP2 26.3.1"}, "notes": ["A carrier's mass is the harmonic mean over directions.", "The distance to the next band is the least at one k-point, among the states within 0.1 eV of the edge.", "A density-of-states mass gives the effective density of states at 300 K, and can lie under the conductivity mass where a band isn't parabolic.", "Values are capped at 50 mₑ. A heavier mass is only rough, and the interpolation's noise can make it far too light.", "Coordinates of k are in the reciprocal axes of the conventional cell.", "The remaining notes are on the crystal's structure and ground state.", "In a crystal of molecules, the gap in r²SCAN+rVV10 was typically 35 to 45% narrower than by G₀W₀ in our tests."], "values": {"electron_mass_mₑ": 9.5, "electron_masses_by_direction_mₑ": {"at 5° from a": 6.0, "at 5° from b": 8.5, "at 3° from the normal to the ab plane": 33}, "electron_density_of_states_mass_mₑ": 8.5, "effective_density_of_conduction_states_at_300_K_per_cm3": 6.3e+20, "conduction_bottom_at": "zone-boundary point k = (0, 0.5, 0.5)", "distance_to_the_next_conduction_band_eV": 0.01, "hole_mass_mₑ": 10, "hole_masses_by_direction_mₑ": {"at 9° from a": 5.3, "at 8° from b": 9.2, "normal to the ab plane": "over 50"}, "hole_density_of_states_mass_mₑ": 7.7, "effective_density_of_valence_states_at_300_K_per_cm3": 5.3e+20, "valence_top_at": "zone-boundary point k = (0, 0.5, 0)", "distance_to_the_next_valence_band_eV": 0.03}, "structure": {"cell": {"a": 7.229, "b": 8.137, "c": 14.331, "alpha": 88.9, "beta": 76.92, "gamma": 88.52}, "sites": [["C", "2i", 0.0378, 0.4149, 0.1601], ["C", "2i", 0.0468, 0.5874, 0.1673], ["C", "2i", 0.1342, 0.3375, 0.0793], ["C", "2i", 0.1455, 0.681, 0.0944], ["C", "2i", 0.1946, 0.1023, 0.3263], ["C", "2i", 0.1863, 0.9289, 0.3314], ["C", "2i", 0.2232, 0.1919, 0.4005], ["C", "2i", 0.2096, 0.8469, 0.412], ["C", "2i", 0.2779, 0.2208, 0.5549], ["C", "2i", 0.2877, 0.8792, 0.5917], ["C", "2i", 0.3059, 0.1597, 0.6395], ["C", "2i", 0.3113, 0.9886, 0.659], ["C", "2i", 0.3378, 0.7188, 0.9401], ["C", "2i", 0.3766, 0.3799, 0.9005], ["C", "2i", 0.44, 0.6629, 0.8548], ["C", "2i", 0.4622, 0.493, 0.8341], ["H", "2i", 0.0293, 0.3527, 0.768], ["H", "2i", 0.0498, 0.6533, 0.7812], ["H", "2i", 0.151, 0.8132, 0.0985], ["H", "2i", 0.1737, 0.1661, 0.2625], ["H", "2i", 0.1606, 0.863, 0.2707], ["H", "2i", 0.2275, 0.3246, 0.3976], ["H", "2i", 0.2776, 0.3513, 0.5386], ["H", "2i", 0.3309, 0.2445, 0.6925], ["H", "2i", 0.3373, 0.9468, 0.7272], ["H", "2i", 0.3241, 0.8483, 0.9572], ["H", "2i", 0.4494, 0.5452, 0.2341], ["H", "2i", 0.4903, 0.2487, 0.1981], ["B", "2i", 0.2528, 0.4336, 0.996], ["B", "2i", 0.2486, 0.9386, 0.4967], ["N", "2i", 0.2491, 0.1189, 0.4842], ["N", "2i", 0.2453, 0.6128, 0.0103], ["Cl", "2i", 0.1056, 0.1253, 0.0762], ["Cl", "2i", 0.1874, 0.6337, 0.4129], ["Cl", "2i", 0.3125, 0.6705, 0.619], ["Cl", "2i", 0.4221, 0.1728, 0.8714]], "relaxed_in": "r²SCAN+rVV10", "starting_structure": "a measured one from the Crystallography Open Database"}, "ground_state": {"method": "r²SCAN+rVV10", "program": "dft", "energy_above_hull_meV_per_atom": 320, "magnetic_order": "none"}, "notes_on_the_results": {"notes": ["The valence band comes within 0.02 eV of its top at the zone-boundary point k = (0, 0.5, 0.5) too.", "Holes, whose edge lies at the zone-boundary point k = (0, 0.5, 0): 5.33 mₑ at 9° from a, 9.23 at 8° from b and 3900 normal to the ab plane, with a harmonic mean of 10.1. Their band comes within 0.02 eV of that edge at the zone-boundary point k = (0, 0.5, 0.5), where the gap counts as direct. Their density-of-states mass, with all bands and valleys, is 7.65 mₑ. At the edge's own wavevector, the next band lies 0.04 eV lower. Among the states within 0.1 eV of the edge, that vertical distance falls to about 0.03 eV.", "The remaining notes are on the crystal's structure and ground state.", "Its volume ends 5% smaller than in the measured structure from which it began. The calculation leaves out thermal and zero-point expansion."], "on_the_method": {"known_error": "We have no test on crystals of molecules or on bands as narrow as its electrons' and holes', whose masses depend strongly on the functional, and whose real carriers often hop as small polarons."}}, "run_times": {"this_property": ["r²SCAN+rVV10 single point with band energies, 5 runs (72 atoms, 18 k-points): from 8 s (bands at 1 k-point) to 6.0 min (bands at 320 k-points) on 16 vCPUs, summing to 8.7 min.", "BoltzTraP2, band interpolation and Boltzmann transport (72 atoms, 14 bands, 250 irreducible k-points): 4 s on 4 vCPUs (AMD EPYC).", "Together these used 2.3 vCPU-hours."]}}